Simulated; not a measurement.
{"formula": "NdCrTeO6", "space_group": "P-31c", "property": "relaxed structure and formation energy", "method": {"name": "r²SCAN+U (U = 1 eV on Cr)", "program": "our DFT code", "known_error": "On oxides and halides with a U in our tests, it missed measured formation enthalpies by 0.03 eV per atom and volumes by 1% on average. Its competing phases and elements may have used any of our builds. Put on one zero, their energies agreed within 0.13 meV per atom in nine of ten, but about one magnetic run in fifty ended in another state."}, "notes": ["A learned potential took the relaxation's first steps, and DFT finished it. No distortion of lower symmetry was looked for, except any that an order of spins or orbitals brings, so the crystal may be unstable against one.", "The values with spin–orbit coupling rest on a further run, with no atom moved and the spins started along c. All the others leave it out.", "The hull is built from a list of measured and predicted phases of these elements, in the same method. Most of those were relaxed by a learned potential and then loosely by DFT, which in a few left the potential's cell as it was.", "The energies of the metals with a U, and of O₂, F₂ and Cl₂, each have a shift that is fitted to measured formation enthalpies.", "Our list of phases has no other structure of this formula, so none was compared.", "Nd is calculated as trivalent, with its 4f electrons held in the core, so their moment and levels are left out. Its PAW file is pslibrary's, regenerated with an added f projector that was set by agreement with VASP.", "Holding 4f in the core leaves false steps in formation energy from one lanthanide to the next. In our tests against measurement, and relative to La₂O₃, the sesquioxides in plain r²SCAN are bound too weakly by 0.4 eV for each Pr, 0.25 for Nd and 0.1 for Sm, and too strongly by up to 0.1 for Tb to Er and 0.2 for Tm. Gd's and Lu's, with 4f in the valence, are 0.15 and 0.2 too weak on that scale. The steps are smaller in alloys. The energy above the hull mostly cancels these steps. A frozen 4f shell overstates the lanthanides' contraction. In our r²SCAN tests against measured cells, insulators' volumes were typically 2% too large with Pr or Nd and 1 to 2% too small with Dy to Tm, against 0.5% too large with Y, La or Lu.", "Its gap is called direct or indirect in the zone of the magnetic cell, which is twice as large as the crystal's primitive cell and folds its bands.", "In our tests on oxides, the gap in r²SCAN with a U missed measured ones by 0.5 eV on average, and was about as often too wide as too narrow.", "Its values with spin–orbit coupling are our DFT code's without it, plus the changes that VASP finds in r²SCAN+U, since our DFT code can't add it with our PAW files that hold 4f electrons in the core.", "r²SCAN+U can choose the wrong magnetic order, or give one to a crystal that really has none."], "values": {"formation_energy_eV_per_atom": -2.373, "energy_above_hull_meV_per_atom": 0, "band_gap_eV": 3.18, "gap_is_direct": false, "least_direct_gap_eV": 3.29, "density_g_per_cm3": 5.94, "volume_Å3_per_atom": 13.05, "magnetic_order_without_4f_moments": "antiferromagnetic", "kind_of_order_is_decided_in_this_method": true, "net_moment_without_4f_moments_μB_per_formula_unit": 0.0, "formation_energy_with_spin_orbit_eV_per_atom": -2.364, "band_gap_with_spin_orbit_eV": 3.18, "dimensions_of_bonding": 3, "is_polar": false, "nearest_neighbours_Å": {"Te–O": 1.93, "Cr–O": 1.99, "Nd–O": 2.4}, "neighbours": {"Nd": "6 O at 2.40 Å [NdO₆ octahedron, angles 86 to 94°]", "Cr": "6 O at 1.99 Å [CrO₆ octahedron, angles 80 to 94°]", "Te": "6 O at 1.93 Å [TeO₆ octahedron, angles 83 to 94°]", "O": "1 Te at 1.93 Å, 1 Cr at 1.99 Å (Te–O–Cr 99°) and 1 Nd at 2.40 Å"}, "shortest_distances_of_other_pairs_Å": {"Nd–Cr": 3.92}, "lowest_mixture_of_other_formulas": [{"formula": "Cr2TeO6", "space_group": "P4_2/mnm", "share_of_atoms": 0.5, "formation_energy_eV_per_atom": -1.906}, {"formula": "Nd2TeO6", "space_group": "P2_12_12_1", "share_of_atoms": 0.5, "formation_energy_eV_per_atom": -2.801, "structure_is_from": "the Materials Project"}], "energy_above_that_mixture_meV_per_atom": -20}, "structure": {"cell": {"a": 5.159, "c": 10.19}, "sites": [["Nd", "2b", 0, 0, 0], ["Cr", "2c", "1/3", "2/3", 0.25], ["Te", "2d", "2/3", "1/3", 0.25], ["O", "12i", 0.009, 0.373, 0.6443]], "relaxed_in": "r²SCAN+U (U = 1 eV on Cr)", "before_relaxation": {"source": "a calculated one from the Materials Project", "space_group": "P-31c", "cell": {"a": 5.234, "c": 10.237}, "sites": [["Nd", "2b", 0, 0, 0], ["Cr", "2c", "1/3", "2/3", 0.25], ["Te", "2d", "2/3", "1/3", 0.25], ["O", "12i", 0.0103, 0.3724, 0.6431]]}}, "notes_on_the_results": {"notes": ["Through its 6 O, Nd shares corners with 6 Cr and 6 Te. Through its 6 O, Cr shares edges with 3 Te, and corners with 6 Nd. Through its 6 O, Te shares edges with 3 Cr, and corners with 6 Nd.", "The formation energy is relative to double hcp Nd, Cr's fitted energy, trigonal Te and O₂'s fitted energy.", "The relaxed crystal is itself among the listed phases, one from the Materials Project, and the Materials Project or the COD lists a sample in its space group.", "Occupations of the d shells' natural orbitals, out of 1 for each spin, with U = 1 eV on Cr: Cr, majority 0.98 × 3, 0.30 × 2 and minority 0.24 × 2, 0.09 × 2, 0.07.", "In VASP's r²SCAN+U, the gap with spin–orbit coupling is 3.10 eV, against 3.11 eV without it."]}, "run_times": {"relaxation_and_ground_state": ["The learned potential PET-OMat, first guess at the structure, which DFT may not use (18 atoms): 6 s on 4 vCPUs (AMD EPYC).", "Our DFT code, r²SCAN+U single point, 5 runs: from 8 s (18 atoms, 32 k-points, light settings) to 16 s (36 atoms, 16 k-points, spin-polarised, light settings) on 4 vCPUs (AMD EPYC), summing to 61 s.", "Our DFT code, r²SCAN+U single point, 6 runs (spin-polarised): from 10 s (18 atoms, 196 k-points) to 50 s (36 atoms, 128 k-points) on 16 vCPUs (AMD EPYC), summing to 1.7 min.", "Our DFT code, r²SCAN+U relaxation (18 atoms, 48 k-points, spin-polarised, 5 steps): 8 s on 16 vCPUs (AMD EPYC).", "Our DFT code, r²SCAN+U single point with band energies, 3 runs (36 atoms, 128 k-points, spin-polarised): from 49 s (bands at 10 k-points) to 77 s (bands at 74 k-points) on 16 vCPUs (AMD EPYC), summing to 3.0 min."]}}